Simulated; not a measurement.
{"formula": "ReP3", "space_group": "Pnma", "property": "spin–orbit splittings at the band edges", "method": {"name": "r²SCAN with spin–orbit coupling", "program": "dft", "known_error": "In our tests on 11 semiconductors with no atom heavier than tellurium, r²SCAN's split-off energies were typically 5% under the measured ones (in Carrier and Wei, arXiv:cond-mat/0403409), while its gaps are usually too narrow, and its spin splittings have had only one test against measurement (Sakano et al., arXiv:1205.3005)."}, "notes": ["The bands, and so the gap, were made self-consistent with spin–orbit coupling, with no atom moved.", "The crystal has an inversion, which with time reversal keeps every level twofold, so no band's spins are split.", "The remaining notes are on the crystal's structure and ground state.", "The ground state's two gaps alone don't show whether spin–orbit coupling has inverted the bands.", "With spin–orbit coupling a gap in r²SCAN is usually too narrow, unless the bands are inverted, so it needn't be nearer the real one than the gap without."], "caution": "Some of these results are doubtful; see the notes after them.", "values": {"r²SCAN_gap_without_the_coupling_eV": 0.24, "r²SCAN_gap_with_the_coupling_eV": 0.11, "valence_top_at": "Γ", "conduction_bottom_at": "Γ", "valence_spin_splitting_meV": 0, "valence_spin_splitting_coefficient_α_eV_Å": 0, "conduction_spin_splitting_meV": 0, "conduction_spin_splitting_coefficient_α_eV_Å": 0}, "structure": {"cell": {"a": 15.386, "b": 3.147, "c": 5.13}, "sites": [["Re", "4c", 0.1502, 0.25, 0.1505], ["P", "4c", 0.0129, 0.25, 0.3536], ["P", "4c", 0.2934, 0.25, 0.9789], ["P", "4c", 0.3821, 0.25, 0.323]], "relaxed_in": "r²SCAN", "starting_structure": "a calculated one from the Materials Project"}, "ground_state": {"method": "r²SCAN", "program": "dft", "energy_above_hull_meV_per_atom": 13, "magnetic_order": "none"}, "notes_on_the_results": {"notes": ["In so narrow a gap the coupling may have inverted the bands, which this calculation doesn't check.", "Without the coupling, the valence edge at Γ has three levels within 498 meV. With it, the second pair of levels there lies 214 meV lower than the first, and the third 680 meV lower. The closest fit to one threefold level has a split-off energy of 378 meV. That doesn't count as a value, since levels so far apart may be unrelated, and fit by chance.", "Without the coupling, the conduction edge isn't a threefold level that lies clear of the other bands, so it gets no split-off energy.", "The remaining notes are on the crystal's structure and ground state.", "In r²SCAN, a gap as narrow as this crystal's is often half the real one, or less."]}, "run_times": {"this_property": ["r²SCAN+SOC single point with band energies (16 atoms, 60 k-points, with a search for the band edges over many further k-points): 14 s on 16 vCPUs (AMD EPYC)."]}}